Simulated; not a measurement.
{"formula": "CdZnSn2Sb4", "space_group": "I-4", "property": "Bader charges", "method": {"name": "r²SCAN+rVV10, with Bader's analysis of the density", "program": "our DFT code", "known_error": "In our tests on over 100 crystals, our DFT code's and VASP's mean charges of an element differed by 0.01 e in the median, and by about 0.3 e at most, in perchlorates, where our DFT code's match a calculation with all the electrons."}, "notes": ["A Bader charge is not an oxidation state: in a salt it's usually smaller, and in an alloy it also counts how the atoms share the space.", "Our own script averages the atoms' charges, and gives any maximum of the density on a bond between two like atoms of a non-metal or metalloid to those atoms.", "The values leave out spin–orbit coupling."], "caution": "The crystal's structure or ground state is in some doubt; see the notes after the results.", "structure": {"cell": {"a": 6.396, "c": 12.789}, "sites": [["Cd", "2a", 0, 0, 0], ["Zn", "2c", 0, 0.5, 0.25], ["Sn", "2b", 0, 0, 0.5], ["Sn", "2d", 0, 0.5, 0.75], ["Sb", "8g", 0.2356, 0.2611, 0.1294]], "relaxed_in": "r²SCAN+rVV10", "starting_structure": "a calculated one from the Open Quantum Materials Database"}, "values": {"mean_charges_e": {"Cd": 0.31, "Zn": 0.34, "Sn": 0.38, "Sb": -0.35}, "mean_basin_volumes_Å3": {"Cd": 26.1, "Zn": 19.2, "Sn": 30.6, "Sb": 38.8}}, "ground_state": {"method": "r²SCAN+rVV10", "program": "our DFT code", "energy_above_hull_meV_per_atom": 4, "magnetic_order": "none"}, "notes_on_the_results": {"notes": ["The remaining notes are on the crystal's structure and ground state.", "In r²SCAN+rVV10, a gap as narrow as this crystal's is often half the real one, or less."]}, "run_times": {"this_property": ["Our DFT code, r²SCAN+rVV10 single point with Bader charges (8 atoms, 432 k-points): 27 s on 16 vCPUs (AMD EPYC)."]}}